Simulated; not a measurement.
{"formula": "CaFe2O2(AsO4)2", "space_group": "C2/m", "property": "band gap", "method": {"name": "HSE06, without phonons or spin–orbit coupling", "program": "dft", "known_error": "In our tests on 44 magnetic insulators of 3d metals, HSE06 missed the measured gap, mostly an edge of absorption, by 0.7 eV on average, and was usually too wide."}, "notes": ["Whether the gap is direct is judged in the zone of the magnetic cell, which is twice as large as the crystal's primitive cell and folds its bands.", "The remaining notes are on the crystal's structure and ground state.", "r²SCAN+U can choose the wrong magnetic order, or give one to a crystal that really has none."], "structure": {"cell": {"a": 8.846, "b": 5.886, "c": 7.706, "beta": 113.95}, "sites": [["Ca", "2a", 0, 0, 0], ["Fe", "4f", 0.25, 0.25, 0.5], ["As", "4i", 0.4236, 0, 0.2161], ["O", "4i", 0.1719, 0, 0.5724], ["O", "4i", 0.2721, 0, 0.0043], ["O", "4i", 0.3347, 0, 0.3792], ["O", "8j", 0.0461, 0.2651, 0.2597]], "relaxed_in": "r²SCAN+U (U = 2.5 eV on Fe)", "starting_structure": "a calculated one from the Alexandria database"}, "values": {"band_gap_eV": 1.98, "gap_type": "indirect", "least_direct_gap_eV": 2.11, "sizes_of_the_largest_moments_within_atomic_spheres_μB": {"Fe": 3.3, "O": 0.13}}, "ground_state": {"method": "r²SCAN+U", "program": "dft", "energy_above_hull_meV_per_atom": 156, "band_gap_eV": 0.91, "magnetic_order": "antiferromagnetic"}, "notes_on_the_results": {"notes": ["The remaining notes are on the crystal's structure and ground state.", "Another structure of this formula, one from the Materials Project in space group Cccm, lies 18 meV per atom below the crystal."]}, "run_times": {"this_property": ["HSE06 single point with band energies (30 atoms, 30 k-points, bands at 6 k-points, spin-polarised): 84 s on 16 vCPUs (AMD EPYC)."]}}